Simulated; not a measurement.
{"formula": "La2Cu3Au", "space_group": "Fmmm", "property": "electric field gradients and quadrupole couplings", "method": {"name": "r²SCAN", "program": "dft", "known_error": "These runs use's own PAW data, which differ from the ground state's."}, "notes": ["The gradients are for atoms at rest. Vzz is the tensor's principal value of largest size. A coupling is the size of eQVzz/h, for the isotope's tabulated quadrupole moment Q (Stone, IAEA, INDC(NDS)-0833, 2021). A site's number counts its element's sites in the structure's order.", "Spin–orbit coupling is left out, which can move the gradients at and beside Au. In our tests it moved some heavy elements' by next to nothing, and Bi's in Bi₂Se₃ by over half."], "structure": {"cell": {"a": 7.75, "b": 8.803, "c": 15.251}, "sites": [["La", "8f", 0.25, 0.25, 0.25], ["La", "8g", 0.2487, 0, 0], ["Cu", "8i", 0, 0, 0.1612], ["Cu", "16m", 0, 0.2413, 0.0806], ["Au", "8i", 0, 0, 0.333]], "relaxed_in": "r²SCAN", "starting_structure": "a calculated one from the Alexandria database"}, "values": {"sites": {"La1": {"Vzz_1e21_V_per_m2": 1.52, "asymmetry": 0.43, "isotope": "139La", "quadrupole_coupling_size_MHz": 7.55, "highest_NQR_line_MHz": 1.59}, "La2": {"Vzz_1e21_V_per_m2": 1.78, "asymmetry": 0.38, "isotope": "139La", "quadrupole_coupling_size_MHz": 8.84, "highest_NQR_line_MHz": 1.87}, "Cu1": {"Vzz_1e21_V_per_m2": 6.33, "asymmetry": 0.01, "isotope": "63Cu", "quadrupole_coupling_size_MHz": 33.7, "highest_NQR_line_MHz": 16.8}, "Cu2": {"Vzz_1e21_V_per_m2": 6.18, "asymmetry": 0.02, "isotope": "63Cu", "quadrupole_coupling_size_MHz": 32.9, "highest_NQR_line_MHz": 16.4}, "Au": {"Vzz_1e21_V_per_m2": 30.5, "asymmetry": 0.03, "Vzz_axis": "along a", "isotope": "197Au", "quadrupole_coupling_size_MHz": 404, "highest_NQR_line_MHz": 202}}}, "ground_state": {"method": "r²SCAN", "program": "dft", "energy_above_hull_meV_per_atom": 12, "magnetic_order": "none"}, "notes_on_the_results": {"notes": ["By Löwdin's projections in the DFT code, Au's d orbitals hold 9.61 electrons, and dxy + dx²−y² − (dxz + dyz)/2 − dz² is −0.01, with z along the axis of Vzz. These counts move charge from anions to cations, so they compare only between sites with like neighbours, and to about 0.03 electron. A positive imbalance makes Vzz more positive, but uneven p orbitals, which aren't counted, often outweigh it.", "The gradient at Au is less sure than the known error says. Those of linear gold(I) were 11 to 38% too small, and those of square-planar gold(III) up to 1.9 mm/s off, most of all where the measured one is near zero.", "At La1, La2, Cu1 and Cu2, a coarser mesh of k-points may change the gradient by up to a quarter, or by 0.04 × 10²¹ V/m² where it is small."]}, "run_times": {"this_property": ["r²SCAN single point with electric field gradients (12 atoms, 720 k-points): 7.1 min on 4 vCPUs (Intel Xeon).", "r²SCAN single point with electric field gradients on a coarser k-mesh as a check (12 atoms, 400 k-points): 92 s on 4 vCPUs (Intel Xeon).", "r²SCAN single point (12 atoms, 400 k-points): 22 s on 16 vCPUs (AMD EPYC).", "Together these used 40 vCPU-minutes."]}}